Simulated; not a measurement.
{"formula": "BiIn4Te3", "space_group": "I4/mmm", "property": "relaxed structure and formation energy", "method": {"name": "r²SCAN+rVV10", "program": "dft", "known_error": "On compounds with a large volume per atom in our tests, it missed measured formation enthalpies by 0.06 eV per atom and volumes by 1.7% on average. Its competing phases and elements may have used one too. Put on one zero, their energies agreed within 0.13 meV per atom in nine of ten, but about one magnetic run in fifty ended in another state."}, "notes": ["A learned potential took the relaxation's first steps, and DFT finished it. No distortion of lower symmetry was looked for, except any that an order of spins or orbitals brings, so the crystal may be unstable against one.", "The values with spin–orbit coupling rest on a further run, with no atom moved. All the others leave it out.", "The hull is built from a list of measured and predicted phases of these elements, in the same method. Most of those were relaxed by a learned potential and then loosely by DFT, which in a few left the potential's cell as it was.", "Without spin–orbit coupling, which lowers free atoms of Tl, Pb, Bi and Po, the cohesive energy is too high.", "The states at the Fermi level are averaged over about 0.1 eV.", "A label such as In1 counts that element's sites, in the structure's order.", "The formation energy is relative to rhombohedral Bi, fcc In and trigonal Te.", "Our list of phases has no other structure of this formula, so none was compared."], "structure": {"cell": {"a": 6.193, "c": 12.381}, "sites": [["Bi", "2a", 0, 0, 0], ["In", "4c", 0, 0.5, 0], ["In", "4e", 0, 0, 0.2505], ["Te", "2b", 0, 0, 0.5], ["Te", "4d", 0, 0.5, 0.25]], "relaxed_in": "r²SCAN+rVV10", "before_relaxation": {"source": "a calculated one from the Alexandria database", "space_group": "I4/mmm", "cell": {"a": 6.3, "c": 12.507}, "sites": [["Bi", "2a", 0, 0, 0], ["In", "4c", 0, 0.5, 0], ["In", "4e", 0, 0, 0.2513], ["Te", "2b", 0, 0, 0.5], ["Te", "4d", 0, 0.5, 0.25]]}}, "values": {"formation_energy_eV_per_atom": -0.313, "energy_above_hull_meV_per_atom": 26, "cohesive_energy_eV_per_atom": 2.89, "band_gap_eV": 0.0, "states_at_fermi_level_per_eV_per_atom": 0.35, "unenhanced_sommerfeld_coefficient_mJ_per_K2_per_mol_of_atoms": 0.82, "density_g_per_cm3": 7.35, "volume_Å3_per_atom": 29.67, "magnetic_order": "none", "formation_energy_with_spin_orbit_eV_per_atom": -0.308, "band_gap_with_spin_orbit_eV": 0.0, "states_at_fermi_level_with_spin_orbit_per_eV_per_atom": 0.36, "dimensions_of_bonding": 3, "is_polar": false, "nearest_neighbours_Å": {"In–Te": 3.09, "Bi–In": 3.1}, "neighbours": {"Bi": "6 In at 3.10 Å [octahedron]", "In1": "4 Te at 3.10 Å and 2 Bi at 3.10 Å [InTe₄, flat, with angles of 90 and 180°]", "In2": "5 Te (1 at 3.09 and 4 at 3.10 Å) and 1 Bi at 3.10 Å", "Te1": "6 In (2 at 3.09 and 4 at 3.10 Å)", "Te2": "6 In at 3.10 Å"}, "lowest_mixture_of_other_formulas": [{"formula": "InTe", "space_group": "R3m", "share_of_atoms": 0.75, "formation_energy_eV_per_atom": -0.439, "structure_is_by_analogy": true}, {"formula": "InBi", "space_group": "F-43m", "share_of_atoms": 0.25, "formation_energy_eV_per_atom": -0.04, "structure_is_from": "the Materials Project"}], "energy_above_that_mixture_meV_per_atom": 26}, "notes_on_the_results": {"notes": ["The InBi in the mixture lies 13 meV per atom below a measured form, which is in space group P4/nmm (COD 9008957).", "No moments survive from a start with parallel spins."]}, "run_times": {"relaxation_and_ground_state": ["The learned potential PET-MAD, first guess at the structure, which DFT may not use (8 atoms): 11 s on 4 vCPUs (AMD EPYC).", "r²SCAN+rVV10 single point, 4 runs (8 atoms): from 8 s (147 k-points, light settings) to 14 s (392 k-points) on 4 vCPUs (AMD EPYC), summing to 43 s.", "r²SCAN+rVV10 relaxation, 2 runs (8 atoms): 8 s (147 k-points, 5 steps) and 11 s (392 k-points, 6 steps) on 16 vCPUs (AMD EPYC).", "r²SCAN+rVV10 single point with band energies (8 atoms, 200 k-points, bands at 102 k-points): 8 s on 16 vCPUs (AMD EPYC).", "r²SCAN+rVV10 single point with density of states (8 atoms, 75 k-points, 600-point k-mesh for the density of states): 12 s on 4 vCPUs (AMD EPYC).", "r²SCAN+rVV10+SOC single point with density of states (8 atoms, 75 k-points, 600-point k-mesh for the density of states): 14 s on 16 vCPUs (AMD EPYC).", "Together these used 15 vCPU-minutes."]}}